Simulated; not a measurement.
{"material": "amorphous Ti₀.₉Zr₀.₁O₂ on GaP", "family": "amorphous insulators on silicon, germanium and other cubic channels", "design": {"channel": "GaP", "host": "Ti", "guest": "Zr", "share": 0.1, "nitrogen": 0}, "what": "one cell of amorphous Ti₀.₉Zr₀.₁O₂", "formula": "Ti31Zr3O68", "method": "Quenched from the melt with the learned potential PET-MAD, which also gave the vibrations, and relaxed with its cell in r²SCAN (our DFT code). The gap with vibrations is from one snapshot, so its difference from the gap at rest is noisy. A gap is at Γ. It passes over one filled level for every 20 anions, and up to as many empty ones that are spread over fewer than ten atoms. The number of empty levels that are passed over is 0 in r²SCAN, 0 in HSE06, and in dielectric-dependent PBE0 0 at rest and 2 in the snapshot. So those four gaps may not all end on the same level. With no empty level passed over in each, and the same filled ones, the gaps would be 3.07, 4.23, 4.62 and 4.09 eV. Our DFT code is version 0.2.0, and VASP is version 6.6.1, in our patched build r10. PET-MAD gives forces in two ways, as the gradient of its energy and by a quicker direct prediction, which needn't agree with it. This cell was quenched with the gradient, and the glasses in the method's own check against measurements with the direct forces. The optical permittivity is from r²SCAN in VASP.", "check_against_measurements": {"summary": "This method failed its check, against internal photoemission from one group on 12 channels and photoemission from seven groups on silicon. Between channels, a change in the insulator's conduction edge over the channel's valence edge was 0.68 eV off (root mean square), where 0.5 was allowed and predicting no change gives 0.70. A change of insulator was 0.69 eV off for electrons, against 0.64, and 0.87 for holes, against 0.92. Without silica, both were about twice as far off as predicting no change. Against internal photoemission, the conduction edges of insulators other than silica lay 0.5 eV too low on silicon, on average, and 0.5 eV too high on germanium. Barriers for holes were 0.7 eV too high on average, and Al₂O₃'s and HfO₂'s on silicon 0.9 to 2.3 eV too high. Nine of the alloy channels weren't compared, SiGe among them. The channel's gap, which the barrier for electrons subtracts, is unchecked, as are the density, the permittivity and the bonds.", "properties": {}}, "caveats": ["By our own rule, a cell is partly crystallised if its cations' strongest Bragg peak is over half a perfect crystal's. Glassy ones have 0.15 to 0.4 of it, and some lie between.", "The hybrid's gaps of these glasses can miss those of real films by about 2 eV either way. Silica's is 9.9 eV against a measured 8.9 (Afanas'ev and Stesmans, 2000)."], "quench_ps": 14.7, "partly_crystallised": false, "density_g_cm3": 3.587, "optical_permittivity_zz": 4.767, "gap_ev": {"r2scan": 3.073, "hse06": 4.231, "dielectric_dependent_pbe0": 4.619, "dielectric_dependent_pbe0_with_vibrations": 4.447}, "cations": {"Ti": {"anions_around": 5.226, "median_bond_angstrom": 1.9}, "Zr": {"anions_around": 7.333, "median_bond_angstrom": 2.175}}, "largest_force_left_ev_angstrom": 0.04, "structure_from_learned_potential": {"lattice_angstrom": [[10.992, 0.0, 0.0], [0.0, 10.992, 0.0], [0.0, 0.0, 10.992]], "sites_fractional": [["O", 0.6301, 0.7623, 0.1825], ["O", 0.3764, 0.635, 0.5567], ["O", 0.7024, 0.8956, 0.3769], ["O", 0.2429, 0.404, 0.3907], ["Ti", 0.7763, 0.717, 0.5297], ["Ti", 0.4196, 0.4671, 0.5721], ["O", 0.7836, 0.108, 0.5465], ["Ti", 0.7409, 0.4024, 0.0198], ["O", 0.4977, 0.5185, 0.1922], ["O", 0.9937, 0.5738, 0.2425], ["Ti", 0.2827, 0.7411, 0.1001], ["O", 0.0334, 0.9783, 0.4777], ["Zr", 0.1055, 0.3738, 0.5307], ["O", 0.3413, 0.9599, 0.8727], ["O", 0.3889, 0.6523, 0.011], ["Ti", 0.8426, 0.2817, 0.4482], ["Ti", 0.4486, 0.7851, 0.5059], ["Ti", 0.8296, 0.1909, 0.7001], ["O", 0.5334, 0.2811, 0.2067], ["Ti", 0.1068, 0.0931, 0.5735], ["O", 0.5492, 0.4547, 0.684], ["Zr", 0.0081, 0.0821, 0.8879], ["O", 0.9671, 0.2269, 0.5667], ["Ti", 0.8568, 0.494, 0.2663], ["O", 0.741, 0.7577, 0.923], ["O", 0.4961, 0.4755, 0.4211], ["O", 0.9784, 0.5947, 0.8899], ["O", 0.0914, 0.8518, 0.2579], ["O", 0.0126, 0.2332, 0.0288], ["O", 0.5896, 0.1577, 0.4285], ["O", 0.7057, 0.3687, 0.3666], ["O", 0.6765, 0.2529, 0.7639], ["O", 0.5968, 0.7108, 0.497], ["Ti", 0.7635, 0.726, 0.0794], ["O", 0.7197, 0.2273, 0.0403], ["O", 0.3219, 0.3879, 0.0304], ["O", 0.4064, 0.3001, 0.8068], ["O", 0.2451, 0.6289, 0.2241], ["O", 0.6207, 0.9457, 0.8396], ["O", 0.7613, 0.6059, 0.3611], ["Ti", 0.2412, 0.2995, 0.7942], ["Ti", 0.1475, 0.5238, 0.2929], ["Ti", 0.2286, 0.253, 0.3033], ["Ti", 0.0585, 0.7338, 0.8657], ["O", 0.1851, 0.2478, 0.6504], ["O", 0.7638, 0.5561, 0.1165], ["O", 0.2719, 0.0512, 0.543], ["Ti", 0.4743, 0.9587, 0.7742], ["O", 0.8043, 0.4388, 0.8641], ["Ti", 0.5748, 0.1612, 0.103], ["Ti", 0.4431, 0.4965, 0.0432], ["O", 0.4693, 0.9483, 0.4293], ["O", 0.7787, 0.3498, 0.5953], ["O", 0.1537, 0.746, 0.0026], ["O", 0.4502, 0.2928, 0.5502], ["O", 0.883, 0.0416, 0.0322], ["O", 0.2399, 0.1728, 0.1418], ["O", 0.8365, 0.0503, 0.7857], ["Ti", 0.7184, 0.4534, 0.7075], ["Ti", 0.4149, 0.0984, 0.4932], ["O", 0.3739, 0.1927, 0.358], ["O", 0.4864, 0.0951, 0.6678], ["O", 0.2061, 0.1773, 0.9013], ["Ti", 0.985, 0.4383, 0.8253], ["O", 0.7715, 0.5881, 0.6381], ["O", 0.1272, 0.2069, 0.417], ["O", 0.9951, 0.0782, 0.2226], ["O", 0.9495, 0.3939, 0.3948], ["Ti", 0.2991, 0.0313, 0.0164], ["Zr", 0.5809, 0.6152, 0.3169], ["O", 0.2116, 0.7849, 0.4943], ["O", 0.1388, 0.4, 0.886], ["O", 0.1449, 0.7009, 0.7266], ["O", 0.9262, 0.7521, 0.4739], ["O", 0.2602, 0.4633, 0.6361], ["O", 0.4537, 0.753, 0.3249], ["Ti", 0.5224, 0.2574, 0.7045], ["O", 0.9539, 0.863, 0.855], ["O", 0.0107, 0.4599, 0.6716], ["Ti", 0.7787, 0.8817, 0.8089], ["O", 0.0787, 0.0399, 0.7218], ["Ti", 0.5647, 0.8877, 0.281], ["O", 0.1118, 0.5661, 0.466], ["O", 0.4486, 0.1205, 0.0126], ["O", 0.766, 0.8283, 0.6558], ["O", 0.4521, 0.845, 0.6593], ["O", 0.1404, 0.3769, 0.1949], ["Ti", 0.723, 0.0604, 0.4053], ["Ti", 0.8933, 0.1776, 0.1333], ["Ti", 0.5498, 0.3127, 0.3673], ["Ti", 0.1781, 0.2981, 0.0496], ["O", 0.8862, 0.8152, 0.1282], ["Ti", 0.2041, 0.6429, 0.586], ["O", 0.337, 0.9023, 0.1165], ["O", 0.5877, 0.4371, 0.9775], ["O", 0.8561, 0.3602, 0.1551], ["O", 0.946, 0.2535, 0.8042], ["O", 0.6012, 0.0297, 0.2043], ["Ti", 0.0657, 0.832, 0.4203], ["O", 0.119, 0.9892, 0.0159], ["Ti", 0.0086, 0.9389, 0.1377], ["O", 0.8143, 0.167, 0.3159]]}, "structure_after_r2scan": {"lattice_angstrom": [[10.965, 0.032, -0.066], [0.032, 11.062, 0.062], [-0.066, 0.062, 10.86]], "sites_fractional": [["O", 0.6323, 0.7609, 0.189], ["O", 0.3851, 0.6308, 0.5562], ["O", 0.7245, 0.8957, 0.3944], ["O", 0.237, 0.406, 0.3949], ["Ti", 0.7685, 0.7403, 0.5113], ["Ti", 0.4221, 0.4636, 0.5753], ["O", 0.7847, 0.1132, 0.5461], ["Ti", 0.7395, 0.3981, 0.017], ["O", 0.4916, 0.5063, 0.1953], ["O", 0.987, 0.5748, 0.2401], ["Ti", 0.2911, 0.7407, 0.1066], ["O", 0.0382, 0.9739, 0.4786], ["Zr", 0.1007, 0.3756, 0.5327], ["O", 0.3445, 0.963, 0.8692], ["O", 0.3949, 0.6538, 0.014], ["Ti", 0.841, 0.2842, 0.4491], ["Ti", 0.4094, 0.7955, 0.4916], ["Ti", 0.8271, 0.192, 0.7033], ["O", 0.5388, 0.273, 0.2051], ["Ti", 0.107, 0.0945, 0.571], ["O", 0.5493, 0.4505, 0.6902], ["Zr", 0.01, 0.0832, 0.889], ["O", 0.9671, 0.2304, 0.5687], ["Ti", 0.8495, 0.4941, 0.2646], ["O", 0.7417, 0.7589, 0.9238], ["O", 0.5011, 0.473, 0.4266], ["O", 0.9821, 0.5943, 0.8914], ["O", 0.0945, 0.848, 0.2621], ["O", 0.0133, 0.2296, 0.0314], ["O", 0.5906, 0.1598, 0.43], ["O", 0.7072, 0.3693, 0.3629], ["O", 0.6771, 0.2399, 0.7723], ["O", 0.5878, 0.739, 0.4628], ["Ti", 0.7636, 0.7245, 0.0818], ["O", 0.7215, 0.2213, 0.0424], ["O", 0.3206, 0.3881, 0.0287], ["O", 0.4079, 0.2953, 0.8129], ["O", 0.2419, 0.6247, 0.2249], ["O", 0.6203, 0.942, 0.8337], ["O", 0.7535, 0.6063, 0.3535], ["Ti", 0.2424, 0.2975, 0.7961], ["Ti", 0.1398, 0.5255, 0.2931], ["Ti", 0.2272, 0.2571, 0.3051], ["Ti", 0.0625, 0.7321, 0.8684], ["O", 0.1873, 0.2498, 0.6489], ["O", 0.7612, 0.5534, 0.1103], ["O", 0.2725, 0.0531, 0.5421], ["Ti", 0.4731, 0.9532, 0.7664], ["O", 0.8018, 0.4424, 0.8592], ["Ti", 0.5834, 0.1488, 0.1117], ["Ti", 0.4421, 0.4942, 0.0416], ["O", 0.4657, 0.9522, 0.4242], ["O", 0.7724, 0.3497, 0.5975], ["O", 0.1597, 0.746, 0.006], ["O", 0.4499, 0.2912, 0.5549], ["O", 0.8838, 0.0389, 0.0327], ["O", 0.2407, 0.175, 0.1447], ["O", 0.8403, 0.0482, 0.7862], ["Ti", 0.7196, 0.4675, 0.6984], ["Ti", 0.4165, 0.1019, 0.4947], ["O", 0.3754, 0.2025, 0.3605], ["O", 0.4883, 0.0936, 0.666], ["O", 0.2074, 0.1754, 0.9034], ["Ti", 0.9821, 0.4389, 0.8263], ["O", 0.7522, 0.5988, 0.6178], ["O", 0.1233, 0.2088, 0.4153], ["O", 0.9961, 0.0716, 0.2253], ["O", 0.9492, 0.3974, 0.397], ["Ti", 0.3015, 0.0316, 0.0154], ["Zr", 0.57, 0.6143, 0.3162], ["O", 0.2311, 0.7861, 0.4921], ["O", 0.137, 0.3965, 0.8858], ["O", 0.1495, 0.7018, 0.7258], ["O", 0.9257, 0.7544, 0.467], ["O", 0.2593, 0.4659, 0.6411], ["O", 0.4363, 0.7562, 0.3075], ["Ti", 0.5252, 0.2549, 0.7109], ["O", 0.9569, 0.8593, 0.8563], ["O", 0.0031, 0.4631, 0.6702], ["Ti", 0.7816, 0.8827, 0.8078], ["O", 0.0812, 0.0437, 0.7221], ["Ti", 0.5737, 0.8755, 0.302], ["O", 0.1132, 0.5759, 0.4688], ["O", 0.4545, 0.1126, 0.0219], ["O", 0.7694, 0.8309, 0.6529], ["O", 0.443, 0.8441, 0.6473], ["O", 0.1374, 0.3796, 0.1937], ["Ti", 0.7266, 0.0626, 0.4028], ["Ti", 0.8937, 0.1748, 0.1347], ["Ti", 0.5497, 0.3115, 0.3659], ["Ti", 0.1766, 0.2989, 0.0511], ["O", 0.8879, 0.8121, 0.1297], ["Ti", 0.2126, 0.6344, 0.5918], ["O", 0.3339, 0.9033, 0.1153], ["O", 0.5854, 0.434, 0.9758], ["O", 0.8551, 0.3596, 0.153], ["O", 0.9447, 0.2547, 0.8069], ["O", 0.6146, 0.0211, 0.2242], ["Ti", 0.0707, 0.8282, 0.4233], ["O", 0.1203, 0.9883, 0.0169], ["Ti", 0.0092, 0.936, 0.1372], ["O", 0.8178, 0.1702, 0.3146]]}, "run_times": ["r²SCAN and HSE06 on the channel's crystal in our DFT code (8 atoms): 15 s on 16 vCPUs (AMD EPYC).", "melt and quench of the insulator on the channel with PET-MAD, 10 runs (220 atoms): 668 to 1,738 s each on 16 vCPUs (AMD EPYC, Intel Xeon).", "r²SCAN relaxation of the stack in our DFT code, 10 runs (220 atoms): 208 to 366 s each on 16 vCPUs (Intel Xeon).", "melt, quench and vibrations of the glass with PET-MAD, on its energy's gradient, 6 runs (102 atoms): 3,658 to 3,861 s each on 4 vCPUs (AMD EPYC).", "r²SCAN relaxation of the glass in our DFT code, 6 runs (102 atoms): 208 to 464 s each on 16 vCPUs (AMD EPYC, Intel Xeon).", "levels of the glass in our DFT code, once with HSE06 and twice with dielectric-dependent PBE0, 6 runs (102 atoms): 257 to 1,268 s each on 16 vCPUs (AMD EPYC, Intel Xeon)."]}